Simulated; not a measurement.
{"formula": "CaCoIrSi2", "space_group": "I-4m2", "property": "band gap", "method": {"name": "HSE06, without phonons or spin–orbit coupling", "program": "dft", "known_error": "In our tests HSE06 closed several narrow gaps, of up to 0.3 eV, and an optical one of 0.75 eV. A zero can also be false where the real crystal has a lower symmetry."}, "values": {"band_gap_eV": 0.0, "band_gap_with_spin_orbit_eV": null}, "structure": {"cell": {"a": 3.979, "c": 9.986}, "sites": [["Ca", "2a", 0, 0, 0], ["Co", "2c", 0, 0.5, 0.25], ["Ir", "2d", 0, 0.5, 0.75], ["Si", "4e", 0, 0, 0.3717]], "relaxed_in": "r²SCAN", "starting_structure": "a calculated one from the Open Quantum Materials Database"}, "ground_state": {"method": "r²SCAN", "program": "dft", "energy_above_hull_meV_per_atom": 0, "band_gap_eV": 0.0, "band_gap_with_spin_orbit_eV": 0.0, "magnetic_order": "none"}, "notes_on_the_results": {"notes": ["HSE06 with spin–orbit coupling wasn't run, since so plain a metal would have no gap with it either."]}, "run_times": {"this_property": ["HSE06 single point with band energies (5 atoms, 243 k-points, bands at 7 k-points): 27 s on 16 vCPUs (Intel Xeon)."]}}